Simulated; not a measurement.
{"formula": "K2AgEuCl6", "space_group": "R-3m", "property": "relaxed structure and formation energy", "method": {"name": "r²SCAN+rVV10", "program": "dft"}, "notes": ["A learned potential took the relaxation's first steps, and DFT finished it. No distortion of lower symmetry was looked for, except any that an order of spins or orbitals brings, so the crystal may be unstable against one.", "The hull is built from a list of measured and predicted phases of these elements, in the same method. Most of those were relaxed by a learned potential and then loosely by DFT, which in a few left the potential's cell as it was.", "In our tests the cohesive energies of 22 transition metals missed by 0.4 eV per atom on average, and a compound carries its elements' errors in proportion.", "r²SCAN can make the volume of a compound of divalent Eu 5% too small. It also binds trivalent Eu too weakly, by about 0.6 eV for each Eu atom beyond its usual error, in our test against measurement."], "caution": "Some of these results are doubtful; see the notes after them.", "values": {"formation_energy_eV_per_atom": -1.967, "energy_above_hull_meV_per_atom": 83, "cohesive_energy_eV_per_atom": 3.5, "band_gap_eV": 0.0, "states_at_fermi_level_per_eV_per_atom": 0.34, "unenhanced_sommerfeld_coefficient_mJ_per_K2_per_mol_of_atoms": 0.79, "density_g_per_cm3": 3.06, "volume_Å3_per_atom": 29.84, "magnetic_order": "ferromagnetic", "kind_of_order_is_decided_in_this_method": false, "net_moment_μB_per_formula_unit": 6.0, "dimensions_of_bonding": 3, "is_polar": false, "nearest_neighbours_Å": {"Ag–Cl": 2.63, "Eu–Cl": 2.68, "K–Cl": 3.39}, "neighbours": {"K": "9 Cl (3 at 3.39 and 6 at 3.77 Å) [3 more Cl at 4.10 Å]", "Ag": "6 Cl at 2.63 Å [AgCl₆ octahedron]", "Eu": "6 Cl at 2.68 Å [EuCl₆ octahedron]", "Cl": "1 Ag at 2.63 Å, 1 Eu at 2.68 Å and 3 K (1 at 3.39 and 2 at 3.77 Å)"}, "lowest_mixture_of_other_formulas": [{"formula": "K2EuCl5", "space_group": "Pnma", "share_of_atoms": 0.8, "formation_energy_eV_per_atom": -2.394, "structure_is_from": "the Materials Project"}, {"formula": "AgCl", "space_group": "Fm-3m", "share_of_atoms": 0.2, "formation_energy_eV_per_atom": -0.673, "structure_is_from": "the Materials Project"}], "energy_above_that_mixture_meV_per_atom": 83}, "structure": {"cell": {"a": 7.525, "c": 18.257}, "sites": [["K", "6c", 0, 0, 0.2313], ["Ag", "3a", 0, 0, 0], ["Eu", "3b", 0, 0, 0.5], ["Cl", "18h", 0.1618, 0.8382, 0.0859]], "relaxed_in": "r²SCAN+rVV10", "before_relaxation": {"source": "a calculated one from the Materials Project", "space_group": "Fm-3m", "cell": {"a": 10.77}, "sites": [["K", "8c", 0.25, 0.25, 0.25], ["Ag", "4a", 0, 0, 0], ["Eu", "4b", 0.5, 0.5, 0.5], ["Cl", "24e", 0.2474, 0, 0]]}}, "notes_on_the_results": {"notes": ["The states at the Fermi level are averaged over about 0.1 eV. Its bands overlap so little that this average may be what gives it most of them, so they and the Sommerfeld coefficient are only rough.", "The crystal's relaxation began in space group Fm-3m with 10 atoms in the primitive cell, and didn't keep that symmetry.", "Through its 6 Cl, Ag shares corners with 6 Eu. Through its 6 Cl, Eu shares corners with 6 Ag. That count leaves out K.", "The formation energy is relative to bcc K, fcc Ag, distorted bcc Eu (antiferromagnetic in r²SCAN+rVV10) and Cl₂ molecules.", "Another structure of this formula, one from the Materials Project in space group Fm-3m, lies 2 meV per atom above the crystal, which counts as a tie, and has nearly the same volume.", "Its Eu has a moment of about 6 μB, which marks it as trivalent, or nearly so. The real trivalent ion has no moment in its ground state, since its orbital moment, which is left out here, cancels its spin. r²SCAN+rVV10 also puts its one empty majority-spin 4f level at or just above the Fermi level, which closes any real gap or makes it far too narrow.", "The magnetic order is undecided, since the lowest states are too close to rank with confidence.", "The starting structure's symmetry leaves electrons in a partly filled degenerate level, so strains that split it were tried too, and led to this state.", "It has no gap, as the valence and conduction bands overlap, by at least 0.08 eV. r²SCAN puts europium's filled 4f states too high, which often closes a gap, and then makes its magnetic order unreliable. In that functional the crystal's electrons nearly fill whole bands, so the real one may well be a semiconductor.", "r²SCAN+rVV10 can choose the wrong magnetic order in a metal."], "on_the_method": {"known_error": "On compounds with a large volume per atom in our tests, it missed measured formation enthalpies by 0.06 eV per atom and volumes by 1.7% on average. Its competing phases and elements may have used any of our builds. Put on one zero, their energies agreed within 0.13 meV per atom in nine of ten, but about one magnetic run in fifty ended in another state."}}, "run_times": {"relaxation_and_ground_state": ["r²SCAN+rVV10 single point, 5 runs (10 atoms, spin-polarised): from 31 s (4×4×4 k-mesh, light settings) to 43 s (3×3×3 k-mesh) on 4 vCPUs (Intel Xeon), summing to 3.0 min.", "r²SCAN+rVV10 single point, 2 runs (20 atoms, 32 k-points, spin-polarised, light settings): 18 to 23 s each on 16 vCPUs (Intel Xeon).", "r²SCAN+rVV10 relaxation, 4 runs (spin-polarised): from 46 s (10 atoms, 5×5×5 k-mesh, 6 steps) to 2.6 min (20 atoms, 64 k-points, 9 steps) on 16 vCPUs, summing to 6.0 min.", "r²SCAN+rVV10 single point, 2 runs (10 atoms, 4×4×4 k-mesh, spin-polarised, light settings): 12 to 19 s each on 4 vCPUs (Intel Xeon).", "r²SCAN+rVV10 single point, 4 runs (spin-polarised): from 10 s (20 atoms, 32 k-points, light settings) to 74 s (20 atoms, 160 k-points) on 16 vCPUs (Intel Xeon), summing to 1.8 min.", "r²SCAN+rVV10 relaxation (10 atoms, 5×5×5 k-mesh, spin-polarised, 8 steps): 30 s on 16 vCPUs (Intel Xeon).", "r²SCAN+rVV10 single point with band energies, 2 runs (10 atoms, 7×7×7 k-mesh, spin-polarised): 16 s (bands at 41 k-points) and 20 s (bands at 101 k-points) on 16 vCPUs.", "Together these used 2.8 vCPU-hours."]}}